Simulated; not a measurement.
{"fragment": "NiCp", "formula": "NiC5H5", "covered_by": "Ni(Cp)*, 3 in the cell, or 1.8 a nm²", "abbreviations": {"Cp": "cyclopentadienyl, C5H5"}, "face": "NiAl(110)", "about": "Part of a network of reactions for the thermal atomic layer deposition of NiAl on itself. The slab was cut from the crystal at rev-vdW-DF2's lattice (a = 2.881 Å), and is 6.2 Å thick, with its lowest 50% of atoms held and Al and Ni outermost. In rev-vdW-DF2 it had the lowest surface energy of 8 endings of 5 low-index faces that aren't polar, each in its smallest cell, at chemical potentials midway between those of the film's equilibria with its two neighbouring solids. In rev-vdW-DF2's tests of this slab with Cl, CO and an adatom, a finer k-mesh than the energies' moved an energy of adsorption by up to 0.02 eV (1.2%), a wider cell (where the site was the same) by 0.01 eV (1.1%), and more held layers by 0.04 eV (2.9%), where the percentages are of those energies' mean size.", "method": "Plane-wave PAW DFT in our DFT code. rev-vdW-DF2 made the structures and vibrations, from starts that learned potentials proposed, and r²SCAN+rVV10, optB88-vdW and RPBE are single points on those structures. optB88-vdW is close kin to rev-vdW-DF2, so their agreement shows little. RPBE has no dispersion, so it binds large fragments too weakly, to the slab and to each other. A star marks what is adsorbed. Energies are electronic, with no zero-point energy unless they say so. PET-MAD ran with D3 dispersion. The slab is Al56Ni56, with its lowest 56 atoms held, in a cell of 1.64 nm² by 22.5 Å, with a dipole correction. Its k-mesh is 2×2 shifted for structures and 3×3 for energies, which are extrapolated from a Gaussian smearing of 0.2 eV. Each energy had a search for lower electronic states. rev-vdW-DF2's also tested for a magnet, and the other methods have spin only where it found one. In a bond or a structure the slab's atoms are marked (s) and the layer's (l), and z is from the slab's highest atom under the layer alone. Atoms count as bonded within 1.22 times the sum of their covalent radii plus 0.1 Å, and hollows of different stacking aren't told apart. Wavenumbers are with the slab held still, so by the reduced mass the stretch of a bond to one of its atoms is too low, by up to about half where that atom is much the lighter. The layer is held still too, so the stretch of a heavy atom's bond to one of its light atoms can be several times too low. The layer's copies are spectators, and whatever the equation names is added to them. Every structure has that same count, which stay whole on the slab but are arranged anew, and its energy is taken against the layer alone, as its own search arranged it, which needn't be the lowest way. What is added can squeeze the spectators into the rest of a small cell, which can cost more than on a wide face at this coverage. Only a metal atom that is added, bare or in a complex, may bond to spectators, and not if one of its ligands is their like. Any other bond to one counts as another species, and so as another step. Whether such a layer would form, or last at a process's temperature, isn't tested here.", "the_layer_alone_in_rev-vdW-DF2": {"copies_by_their_bonds": {"Ni to 2 Al and 2 Ni": 3}}, "known_errors": ["Against 9 binding energies of H, O and small molecules on Ru, Rh and Ir, derived from measurements, the mean absolute error was 0.33 eV (29% of the mean size) in rev-vdW-DF2, 0.49 (43%) in r²SCAN+rVV10, 0.33 (29%) in optB88-vdW and 0.29 (25%) in RPBE. In rev-vdW-DF2, all of them were too strong. RPBE's error is mostly that of NH₃ and two alkanes, which it binds too weakly or not at all. In rev-vdW-DF2, 7 differences between them of over 0.2 eV (0.61 on average) were 25% off, and 100% had the right sign. So rev-vdW-DF2 missed our pass mark (0.2 eV and 25%, with differences under 50% off and 85% right in sign). Trends between faces are barely tested. No measured case had a halogen, a precursor or a large ligand, or was on Mo or a compound.", "In all 26 whole reactions that were checked against tabulated enthalpies (of metal halides, carbonyls and RuO₄), all four methods put the way from the gaseous precursor to the film too far uphill, by a mean 1.6 to 1.9 eV a molecule (47% to 57% of the mean size). Their spread doesn't show this error, and how it's shared among the steps is unknown.", "That check is of clean faces. Among spectators only two values were checked, water's binding among O on Ru and CO's barrier to burning among O on Rh (with 0.44 of a layer, against the measured 0.5), and the mean absolute error was 0.18 eV (20% of the mean size) in rev-vdW-DF2, 0.33 (37%) in r²SCAN+rVV10, 0.18 (21%) in optB88-vdW and 0.27 (30%) in RPBE. These are too few for a pass.", "A lower arrangement may exist. A fragment that is no step's reactant has seldom had such a start.", "Of 161 random states and tops on covered faces, a search twice as long from another seed found one lower by over 0.1 eV for 29 (18%), by 1.12 eV at most, and only a higher one for 25. It found one for 1 of the 2 that had none.", "In 14 random cases with no spin in the narrower cells, VASP's r²SCAN+rVV10 gave the saddles' heights over their two ends within 0.008 eV of this program's on average (1.0% of their mean size), and 0.04 eV at worst."], "search": "The learned potential PET-MAD relaxed 56 starts, and then 32 changes to the lowest. Another learned potential relaxed the lowest again. DFT relaxed 4 of the proposed structures.", "reaction": "Ni(solid) + 5 CH4(g) → Ni(Cp)* + 7.5 H2(g)", "its_energy_eV": {"covered": {"rev-vdW-DF2": 5.05, "r²SCAN+rVV10": 5.75, "optB88-vdW": 4.97, "RPBE": 6.46, "range": "1.49 eV, 27% of their mean size (0.78 eV without RPBE)", "signs": "agree"}, "clean": {"rev-vdW-DF2": 4.96, "r²SCAN+rVV10": 5.62, "optB88-vdW": 4.93, "RPBE": 6.16}}, "rise_from_the_clean_face_eV": {"rev-vdW-DF2": 0.1, "r²SCAN+rVV10": 0.13, "optB88-vdW": 0.05, "RPBE": 0.3, "range": "0.25 eV, 172% of their mean size (0.08 eV without RPBE)", "signs": "agree"}, "in_rev-vdW-DF2": {"bonded": "Ni to 2 Al and 2 Ni", "bonded_on_the_clean_face": "Ni to 2 Al and 2 Ni", "bonds_to_the_slab_Å": {"Ni1–Ni(s)": [2.4, 2.42], "Ni1–Al(s)": [2.45, 2.51]}, "own_bonds_Å": {"Ni1–C2": 2.11, "Ni1–C4": 2.11, "C2–C4": 1.43, "Ni1–C6": 2.12, "C4–C6": 1.43, "Ni1–C8": 2.13, "C6–C8": 1.43, "Ni1–C10": 2.12, "C2–C10": 1.43, "C8–C10": 1.43}, "bader_charge_e": -0.63, "bader_charges_e": {"Ni1": -0.34, "C2": -0.1, "C4": -0.11, "C6": -0.1, "C8": -0.11, "C10": -0.1}, "work_function_eV": {"the_layer_alone": 4.3, "with_it": 4.28}, "wavenumbers_cm-1": "54 71 81 124 131 138 281 291 349 562 564 761 769 782 811 811 851 859 989 998 1037 1042 1107 1244 1323 1326 1402 1405 3122 3127 3136 3142 3169", "to_the_nearest_spectators_Å": ["H5–H(l) 2.23", "H9–H(l) 2.66", "H11–H(l) 2.92"], "structure_Å": "Ni1 0.00 0.00 1.47; C2 -0.49 -0.89 3.32; H3 -0.93 -1.87 3.44; C4 0.91 -0.57 3.29; H5 1.74 -1.27 3.39; C6 1.04 0.84 3.12; H7 1.97 1.39 3.04; C8 -0.27 1.40 3.05; H9 -0.51 2.46 2.94; C10 -1.22 0.33 3.18; H11 -2.30 0.43 3.17; Al(s) -1.13 1.53 -0.07; Al(s) 1.17 -1.67 0.00; Ni(s) 1.34 0.84 -0.33; Ni(s) -1.28 -1.06 -0.29; H(l) 0.88 -3.32 3.51; H(l) 0.50 4.91 3.00; H(l) -5.06 1.37 3.04"}, "notes": ["Some of the clean face's values are from a cell of another width."], "run_times": ["a search for a fragment's layers with the learned potential PET-MAD (200 atoms): 2,827 s on 16 vCPUs (AMD EPYC).", "anneals by molecular dynamics, and relaxations with a learned potential, and not DFT (145 atoms): 122 s on one shared H100.", "relaxations with a learned potential, and not DFT, 2 runs (145 to 156 atoms): 2 s each on one shared H100.", "rev-vdW-DF2 relaxation of a slab in our DFT code, 8 runs (145 to 156 atoms): 289 to 695 s each on 16 vCPUs (AMD EPYC, Intel Xeon).", "rev-vdW-DF2 single point on a slab in our DFT code, with a search for lower electronic states, 4 runs (145 to 156 atoms): 154 to 840 s each on 16 vCPUs (AMD EPYC, Intel Xeon).", "a search for a fragment's poses with the learned potential PET-MAD (123 atoms): 615 s on 16 vCPUs (Intel Xeon).", "a search for a fragment's poses among spectators with the learned potential PET-MAD (156 atoms): 676 s on 16 vCPUs (Intel Xeon).", "r²SCAN+rVV10 single point on a slab in our DFT code, with a search for lower electronic states, 2 runs (145 to 156 atoms): 348 to 362 s each on 16 vCPUs (AMD EPYC, Intel Xeon).", "optB88-vdW single point on a slab in our DFT code, with a search for lower electronic states, 2 runs (145 to 156 atoms): 94 to 314 s each on 16 vCPUs (AMD EPYC, Intel Xeon).", "RPBE single point on a slab in our DFT code, with a search for lower electronic states, 2 runs (145 to 156 atoms): 54 to 127 s each on 16 vCPUs (AMD EPYC, Intel Xeon).", "rev-vdW-DF2 force constants of an adsorbate by finite differences in our DFT code, 2 runs (156 atoms): 929 to 1,072 s each on 16 vCPUs (AMD EPYC)."]}